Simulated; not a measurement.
{"formula": "SrYAgS3", "space_group": "C2/m", "property": "Seebeck coefficient against doping and temperature", "of": {"carriers": "electrons"}, "method": {"name": "Boltzmann equation at a constant relaxation time, on HSE06's bands with spin–orbit coupling, as our own script fitted them to its levels and r²SCAN's", "program": "The DFT code and BoltzTraP2 26.3.1", "known_error": "In our only tests with gaps over 1 eV in r²SCAN, on three oxides and TiCoSb, whose gaps reach 2.2 eV, it fell short of all 14 measured coefficients, typically by a third. Our checks add no k-points between the lines that a note describes, so a value can occasionally be off by several times what they show, above all where many bands cross near an edge, as in a supercell."}, "notes": ["Each mass is that of one parabolic band with as many electrons and the same conductivity or Seebeck coefficient.", "The values without an axis are for grains of all orientations side by side. In so low a symmetry the axes are the conductivity's principal ones, which are found anew at each doping and temperature.", "While one sign of carrier conducts, the coefficient depends on how the relaxation time changes with energy, and not on its length. The second set of values has scattering in proportion to the density of states, which in doped crystals missed measurements by more, nearly always falling short, and sometimes had the wrong sign.", "The highest power factor is sought among the dopings of 10¹⁷ to 10²¹ per cm³ that give the coefficient the carriers' own sign, and leave the Fermi level within 0.5 eV of the gap.", "Doping only moves the Fermi level in the static crystal's bands, which is crude at 10²¹ per cm³. Phonon drag and polarons are left out, and whether the crystal can be so doped or so heated isn't calculated.", "The remaining notes are on the crystal's structure and ground state.", "r²SCAN puts Cu's and Ag's filled d levels too high, so such a compound's gap is typically 0.6 to 1.1 eV too narrow, and can close."], "caution": "Some of these results are doubtful; see the notes after them.", "structure": {"cell": {"a": 17.332, "b": 3.971, "c": 8.362, "beta": 103.61}, "sites": [["Ag", "4i", 0.021, 0, 0.7119], ["Sr", "4i", 0.3668, 0, 0.9297], ["Y", "4i", 0.3354, 0, 0.4137], ["S", "2a", 0, 0, 0], ["S", "2d", 0, 0.5, 0.5], ["S", "4i", 0.1724, 0, 0.3614], ["S", "4i", 0.1802, 0, 0.819]], "relaxed_in": "r²SCAN", "starting_structure": "a calculated one, made by putting other elements into a structure from the Materials Project or the Crystallography Open Database and relaxing it with the learned potential PET-OMat"}, "values": {"net_doping_per_cm3": [1e+18, 1e+19, 1e+20, 1e+21], "seebeck_coefficient_microvolt_per_K": {"300 K": [-400, -210, -68, null], "600 K": [-492, -296, -124, null], "900 K": [-547, -350, -167, null]}, "seebeck_coefficient_with_scattering_by_density_of_states_microvolt_per_K": {"300 K": [-354, -167, -41, null], "600 K": [-441, -247, -82, null], "900 K": [-492, -296, -118, null]}, "seebeck_coefficient_by_axis_microvolt_per_K": {"best conducting": {"300 K": [-401, -211, -70, null], "600 K": [-495, -299, -128, null], "900 K": [-552, -355, -173, null]}, "second": {"300 K": [-400, -210, -68, null], "600 K": [-492, -296, -124, null], "900 K": [-547, -350, -167, null]}, "third": {"300 K": [-398, -207, -63, null], "600 K": [-484, -288, -110, null], "900 K": [-529, -332, -143, null]}}, "conductivity_over_relaxation_time_1e18_per_ohm_m_s": {"300 K": [0.064, 0.63, 6.0, null], "600 K": [0.061, 0.61, 5.8, null], "900 K": [0.059, 0.58, 5.6, null]}, "conductivity_over_relaxation_time_by_axis_1e18_per_ohm_m_s": {"best conducting": {"300 K": [0.085, 0.84, 8.1, null], "600 K": [0.083, 0.82, 8.0, null], "900 K": [0.08, 0.8, 7.8, null]}, "second": {"300 K": [0.08, 0.79, 7.5, null], "600 K": [0.077, 0.76, 7.3, null], "900 K": [0.073, 0.73, 7.0, null]}, "third": {"300 K": [0.027, 0.27, 2.4, null], "600 K": [0.025, 0.25, 2.2, null], "900 K": [0.023, 0.22, 2.0, null]}}, "undoped_seebeck_coefficient_microvolt_per_K": {"900 K": -268}, "undoped_seebeck_coefficient_with_scattering_by_density_of_states_microvolt_per_K": {"900 K": -696}, "undoped_seebeck_coefficient_by_axis_microvolt_per_K": {"best conducting": {"900 K": -66}, "second": {"900 K": -386}, "third": {"900 K": -992}}, "undoped_conductivity_over_relaxation_time_1e18_per_ohm_m_s": {"900 K": 8.6e-05}, "undoped_conductivity_over_relaxation_time_by_axis_1e18_per_ohm_m_s": {"best conducting": {"900 K": 0.00014}, "second": {"900 K": 9.9e-05}, "third": {"900 K": 2.2e-05}}, "undoped_carriers_of_each_sign_per_cm3": {"900 K": 920000000000000.0}, "fermi_level_above_the_conduction_band_bottom_eV": {"300 K": [-0.05, 0.01, 0.15, null], "600 K": [-0.17, -0.04, 0.14, null], "900 K": [-0.3, -0.12, 0.11, null]}, "conductivity_mass_in_electron_masses": {"300 K": [0.44, 0.44, 0.47, null], "600 K": [0.46, 0.46, 0.48, null], "900 K": [0.48, 0.48, 0.5, null]}, "seebeck_mass_in_electron_masses": {"300 K": [0.48, 0.48, 0.5, null], "600 K": [0.49, 0.5, 0.51, null], "900 K": [0.5, 0.51, 0.51, null]}, "highest_power_factor_over_relaxation_time_1e10_W_per_m_K2_s": {"300 K": 3.2, "600 K": 9.0, "900 K": 16}, "doping_at_that_power_factor_per_cm3": {"300 K": 3e+19, "600 K": 9e+19, "900 K": 2e+20}, "seebeck_coefficient_at_that_power_factor_microvolt_per_K": {"300 K": -128, "600 K": -134, "900 K": -138}, "gap_of_these_bands_eV": 1.78}, "ground_state": {"method": "r²SCAN", "program": "dft", "energy_above_hull_meV_per_atom": 4, "magnetic_order": "none"}, "notes_on_the_results": {"notes": ["The bands are r²SCAN's, corrected by a fit to HSE06's own levels at 36 k-points. Near the edges the fit misses a point that is left out of it by about 1 meV, on average.", "The bands have a gap of 1.78 eV, against a gap of 1.17 eV in r²SCAN with spin–orbit coupling.", "Within 0.3 eV of their bottom, the conduction bands have minima at the zone-boundary point k = (1, 0, 0) (one valley). Here k is in the reciprocal axes of the conventional cell. Valleys with a barrier of under 15 meV between them count as one. Where two bands cross, the interpolation can make the crossing look like a valley.", "The sums count the calculated bands' states within 1.2 eV of the band edges, with BoltzTraP2's limit on the Fermi function's argument (fd._FD_XMAX) set to 60. For the second set, our script finds the mean squared velocity at each energy in bins of 0.005 meV, on up to eight randomly shifted k-meshes.", "BoltzTraP2 interpolated the bands from 456 k-points that symmetry leaves distinct, and misses further points near the edges by about 1 meV. The crystal's lattice planes lie up to 8.4 Å apart, so each k-point near a band edge was put on a line of 16 across the zone, at right angles to those planes. As a check, the sums were repeated with lines of half as many, and with a Fourier series that is smoother from one line to the next, each time with other random shifts. That changes the given tables of Seebeck coefficients and conductivities by 1% or less, with a coefficient's size taken as at least 86 μV/K and at most 500.", "The undoped values hang on the gap, and the coefficient above all on the assumption that electrons and holes have the same relaxation time. At 900 K they hold only for a perfect crystal, since a real one's defects can outnumber so few carriers. At 300 and 600 K so few carriers cross the gap that they aren't given.", "A null Seebeck coefficient at one doping is where the Fermi level would lie over 0.5 eV beyond the gap, which wasn't calculated."]}, "run_times": {"this_property": ["r²SCAN+SOC single point with band energies, 4 runs (12 atoms, 36 k-points): from 12 s (bands at 6 k-points) to 59 s (bands at 104 k-points) on 16 vCPUs (AMD EPYC), summing to 2.4 min.", "Gaussian-process model of a hybrid's correction to the bands, 3 runs: 1 to 2 s each on 4 vCPUs (AMD EPYC), summing to 4 s.", "HSE06+SOC single point with band energies, 2 runs (12 atoms, 15 k-points, light settings): 95 s (bands at 12 k-points) and 1.7 min (bands at 18 k-points) on 16 vCPUs (AMD EPYC).", "r²SCAN+SOC single point with band energies, 2 runs (12 atoms, 36 k-points, bands at 122 k-points): 88 s to 10 min each on 16 vCPUs (Intel Xeon).", "BoltzTraP2, band interpolation and Boltzmann transport, 3 runs (12 atoms, 8 bands): from 11 s to 16 s (both of those: 456 irreducible k-points) on 4 vCPUs (AMD EPYC), summing to 40 s.", "BoltzTraP2, band interpolation and search for valleys (12 atoms, 8 bands, 218 irreducible k-points): 3 s on 4 vCPUs (AMD EPYC).", "Together these used 4.6 vCPU-hours."]}}